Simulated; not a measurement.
{"formula": "SrPt2InSb", "space_group": "P2_1/m", "property": "electric field gradients and quadrupole couplings", "method": {"name": "r²SCAN", "program": "dft", "known_error": "These runs use's own PAW data, which differ from the ground state's."}, "notes": ["The gradients are for atoms at rest. Vzz is the tensor's principal value of largest size. A coupling is the size of eQVzz/h, for the isotope's tabulated quadrupole moment Q (Stone, IAEA, INDC(NDS)-0833, 2021). A site's number counts its element's sites in the structure's order.", "Spin–orbit coupling is left out, which can move the gradients at and beside Pt, In and Sb. In our tests it moved some heavy elements' by next to nothing, and Bi's in Bi₂Se₃ by over half."], "caution": "Some of these results are doubtful; see the notes after them.", "values": {"sites": {"Sr": {"Vzz_1e21_V_per_m2": 2.6, "asymmetry": 0.73, "isotope": "87Sr", "quadrupole_coupling_size_MHz": 19.2, "highest_NQR_line_MHz": 3.06}, "Pt1": {"Vzz_1e21_V_per_m2": 5.36, "asymmetry": 0.68, "Vzz_axis": "along b"}, "Pt2": {"Vzz_1e21_V_per_m2": -12.0, "asymmetry": 0.78, "Vzz_axis": "along b"}, "In": {"Vzz_1e21_V_per_m2": -1.31, "asymmetry": 0.88, "isotope": "115In", "quadrupole_coupling_size_MHz": 24.4, "highest_NQR_line_MHz": 3.81}, "Sb": {"Vzz_1e21_V_per_m2": 4.8, "asymmetry": 0.16, "isotope": "121Sb", "quadrupole_coupling_size_MHz": 63.0, "highest_NQR_line_MHz": 18.8}}}, "structure": {"cell": {"a": 4.73, "b": 4.566, "c": 10.745, "beta": 92.19}, "sites": [["Sr", "2e", 0.2365, 0.25, 0.2431], ["Pt", "2e", 0.2652, 0.25, 0.6357], ["Pt", "2e", 0.8154, 0.25, 0.0035], ["In", "2e", 0.7543, 0.25, 0.5039], ["Sb", "2e", 0.3013, 0.25, 0.8791]], "relaxed_in": "r²SCAN", "starting_structure": "a calculated one from the Open Quantum Materials Database"}, "ground_state": {"method": "r²SCAN", "program": "dft", "energy_above_hull_meV_per_atom": 35, "magnetic_order": "none"}, "notes_on_the_results": {"notes": ["By Löwdin's projections in the DFT code, Pt1's d orbitals hold 9.13 electrons, and dxy + dx²−y² − (dxz + dyz)/2 − dz² is −0.03, with z along the axis of Vzz; Pt2's d orbitals hold 9.13 electrons, and dxy + dx²−y² − (dxz + dyz)/2 − dz² is +0.03, with z along the axis of Vzz. These counts move charge from anions to cations, so they compare only between sites with like neighbours, and to about 0.03 electron. A positive imbalance makes Vzz more positive, but uneven p orbitals, which aren't counted, often outweigh it.", "The gradient at Pt1 and Pt2 is what is left of large parts that cancel.", "At Sr, In and Sb, a coarser mesh of k-points may change the gradient by up to a quarter, or by 0.04 × 10²¹ V/m² where it is small.", "We haven't compared a gradient at Pt1 and Pt2 with measurement, so the known error doesn't cover it.", "Where the asymmetry is near 1, Vzz's sign and axis say little."]}, "run_times": {"this_property": ["r²SCAN single point with electric field gradients (10 atoms, 1,690 k-points): 79 s on 16 vCPUs (Intel Xeon).", "r²SCAN single point with electric field gradients on a coarser k-mesh as a check (10 atoms, 784 k-points): 66 s on 4 vCPUs (Intel Xeon).", "r²SCAN single point (10 atoms, 384 k-points): 17 s on 16 vCPUs (AMD EPYC).", "Together these used 30 vCPU-minutes."]}}